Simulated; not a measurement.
{"material": "amorphous Hf₇₃Zr₁₈Si₉ oxide", "family": "amorphous high-κ oxides", "design": {"base": "Hf", "second": "Si", "second_percent": 9, "third": "Zr", "third_percent": 18, "fourth": null, "fourth_percent": 0, "nitrogen": 0}, "nominal_atomic_percent": {"Hf": 24.33, "O": 66.67, "Si": 3.0, "Zr": 6.0}, "method": "One cell of this glass, which learned potentials quenched from the melt and DFT then relaxed. One cell's values scatter about the glass's. Springs kept the hot anions from pairing. So fast a quench leaves more disorder than a real glass has, and the composition may really crystallise or unmix. VASP then calculated the cells in r²SCAN+rVV10 at one k-point, without spin. A cell counts as relaxed if no force is over 0.15 eV/Å. A learned potential proposes how the ions follow a strain or a field, and directions in which it slides are pinned. That can leave one cell's modulus a fifth too high. The moduli are Voigt's averages, an upper bound. Neighbours are counted within 1.32 times the cation's usual distance to its three nearest anions, and their means are over the cations. The mean bond length averages each kind of bond's median. The formation energy is from the elements' crystals and molecules, whose runs had their own cutoff and k-meshes, with no correction. The electrons' responses are plain r²SCAN's. The spectrum is of independent electrons on a finer mesh, with the empty bands raised by HSE06's shift. Tauc's line is fitted where α is 30,000 to 200,000 per cm, and no gap is given where it ends well below the cells' lowest transitions. The index is at 633 nm, from ε∞ in a finite field, with that spectrum's dispersion.", "check_against_measurements": {"summary": "Against measurements on dense films and bulk glasses of oxides and oxynitrides, this method's mean error, and its root-mean-square error in a change, were: density 1% low and 5% (45 cases); Young's modulus 18% low and 21% (29 cases); index 1% high and 3% (34 cases); dielectric constant κ 3% low and 37% (76 cases); Tauc gap 13% low and 23% (31 cases, and 1 with no value). Over amorphous materials of all sorts, they were 1% high and 2% for 50 bond lengths, and 1% high and 13% for 53 coordination numbers. No formation energy or thermal conductivity was compared.", "properties": {"density": {"bar": "met", "least_change_taken_as_resolved": "12%"}, "Young's modulus": {"bar": "missed, with an error in a change of 21% (23% among films), against a bar of 11% and 64% for predicting no change", "least_change_taken_as_resolved": "26%"}, "refractive index": {"bar": "missed, with an error in a change of 4.1% among films, against a bar of 3.5% and 19% for predicting no change", "least_change_taken_as_resolved": "7%"}, "dielectric constant κ": {"bar": "missed, with an error in a change of 37% (45% among films), against a bar of 15% and 90% for predicting no change", "least_change_taken_as_resolved": "57%"}, "Tauc gap": {"bar": "missed, with an error in a change of 23%, against a bar of 9% and 39% for predicting no change", "least_change_taken_as_resolved": "26%"}, "mean bond length": {"bar": "missed, with an error in a change of 2.7% among films, against a bar of 2% and 22% for predicting no change", "least_change_taken_as_resolved": "4%"}, "mean coordination number": {"bar": "missed, with an error in a change of 13% (15% among films), against a bar of 10% and 69% for predicting no change", "least_change_taken_as_resolved": "17%"}}}, "atoms_in_the_cell": {"Hf": 24, "O": 66, "Si": 3, "Zr": 6}, "density_g_per_cm3": 8.258, "youngs_modulus_gpa": 134.917, "mean_coordination": 6.455, "mean_bond_length_angstrom": 2.079, "formation_energy_ev_per_atom": -3.622, "bulk_modulus_gpa": 129.635, "shear_modulus_gpa": 50.853, "failures": [], "structure_from_the_learned_potential": {"cubic_cell_side_angstrom": 10.654, "positions_angstrom": {"Hf": [[9.324, 1.84, 2.739], [7.077, 1.527, 0.066], [1.331, 0.167, 1.936], [6.459, 9.048, 6.409], [6.341, 3.372, 3.623], [1.311, 2.887, 3.915], [9.185, 6.326, 10.086], [6.782, 6.231, 4.761], [9.598, 9.349, 0.288], [9.495, 5.643, 2.752], [0.77, 10.509, 5.161], [4.619, 8.088, 2.835], [9.101, 9.05, 3.605], [1.607, 5.402, 7.034], [5.078, 6.237, 8.116], [1.824, 7.922, 9.421], [1.809, 4.816, 10.192], [8.6, 0.364, 7.851], [3.951, 2.674, 1.643], [6.473, 2.721, 7.044], [3.972, 2.858, 8.746], [5.965, 5.843, 1.132], [1.406, 7.679, 2.17], [3.354, 8.186, 5.911]], "O": [[6.352, 10.168, 10.467], [8.954, 4.281, 9.483], [6.531, 6.976, 6.699], [5.328, 1.444, 0.907], [6.342, 6.926, 2.861], [0.67, 3.086, 10.133], [10.321, 8.21, 9.24], [8.437, 2.367, 7.495], [4.547, 1.93, 6.989], [8.681, 7.101, 4.094], [0.523, 5.807, 8.942], [3.956, 6.225, 2.184], [10.324, 5.818, 6.313], [7.421, 4.473, 6.262], [7.875, 9.267, 1.797], [0.951, 9.306, 0.456], [0.623, 9.277, 3.304], [8.718, 0.276, 9.825], [10.571, 0.594, 7.28], [6.71, 2.065, 5.131], [4.66, 8.593, 7.466], [5.187, 4.891, 4.46], [4.793, 10.246, 5.56], [9.864, 0.102, 1.708], [3.019, 9.048, 1.762], [7.981, 8.077, 10.289], [8.357, 9.055, 7.307], [0.838, 6.039, 3.169], [8.65, 6.365, 8.162], [1.995, 0.76, 3.748], [0.648, 2.09, 2.102], [3.417, 6.183, 6.21], [2.492, 4.161, 8.337], [8.027, 5.768, 1.088], [6.36, 2.51, 9.22], [9.955, 7.619, 1.662], [10.057, 3.606, 3.603], [2.739, 3.839, 2.852], [1.189, 1.862, 5.672], [2.878, 1.034, 0.998], [4.698, 2.082, 3.477], [2.324, 9.902, 6.358], [7.314, 1.716, 2.62], [3.121, 9.41, 9.418], [5.222, 10.014, 2.508], [2.243, 1.57, 8.08], [5.982, 5.989, 9.805], [3.536, 3.754, 10.614], [1.492, 7.596, 7.251], [5.147, 4.284, 7.752], [0.254, 3.44, 7.371], [5.475, 8.048, 0.791], [7.779, 4.756, 3.589], [7.36, 9.641, 4.619], [1.89, 4.418, 5.223], [8.844, 2.594, 0.748], [10.186, 8.868, 5.495], [6.637, 0.289, 7.353], [5.194, 7.855, 4.839], [2.796, 7.648, 3.988], [5.657, 3.948, 1.74], [10.372, 4.932, 0.819], [3.245, 6.501, 8.978], [1.767, 6.712, 0.424], [9.656, 0.542, 4.253], [4.301, 0.902, 9.348]], "Si": [[6.881, 8.833, 0.581], [9.889, 3.567, 10.632], [0.892, 1.952, 7.273]], "Zr": [[5.825, 0.437, 4.052], [9.1, 4.47, 7.369], [4.234, 10.27, 0.359], [3.21, 5.488, 4.042], [9.972, 7.688, 7.161], [3.849, 0.086, 7.582]]}}, "structure_relaxed_by_dft": {"cubic_cell_side_angstrom": 10.629, "positions_angstrom": {"Hf": [[9.293, 1.846, 2.745], [7.071, 1.523, 0.109], [1.325, 0.161, 1.936], [6.451, 9.021, 6.403], [6.32, 3.368, 3.611], [1.311, 2.876, 3.92], [9.182, 6.314, 10.075], [6.775, 6.223, 4.736], [9.577, 9.325, 0.286], [9.473, 5.631, 2.738], [0.764, 10.483, 5.157], [4.61, 8.072, 2.831], [9.062, 9.073, 3.601], [1.606, 5.391, 7.021], [5.054, 6.242, 8.069], [1.813, 7.919, 9.389], [1.823, 4.823, 10.17], [8.559, 0.375, 7.85], [3.932, 2.665, 1.632], [6.451, 2.724, 7.031], [3.955, 2.86, 8.716], [5.946, 5.818, 1.112], [1.41, 7.661, 2.16], [3.339, 8.166, 5.9]], "O": [[6.339, 10.149, 10.457], [8.955, 4.268, 9.461], [6.544, 6.95, 6.679], [5.301, 1.427, 0.914], [6.319, 6.902, 2.835], [0.696, 3.075, 10.106], [10.3, 8.208, 9.208], [8.421, 2.361, 7.453], [4.537, 1.925, 6.972], [8.658, 7.099, 4.061], [0.532, 5.815, 8.92], [3.937, 6.209, 2.174], [10.303, 5.806, 6.289], [7.398, 4.464, 6.22], [7.853, 9.219, 1.801], [0.955, 9.307, 0.436], [0.616, 9.247, 3.299], [8.697, 0.297, 9.822], [10.537, 0.584, 7.292], [6.686, 2.053, 5.114], [4.657, 8.529, 7.456], [5.173, 4.88, 4.438], [4.766, 10.184, 5.56], [9.819, 0.073, 1.752], [3.003, 9.035, 1.768], [7.962, 8.059, 10.257], [8.339, 9.044, 7.289], [0.85, 6.022, 3.162], [8.643, 6.353, 8.148], [1.994, 0.762, 3.745], [0.635, 2.079, 2.104], [3.425, 6.161, 6.2], [2.485, 4.157, 8.314], [8.004, 5.744, 1.081], [6.373, 2.488, 9.206], [9.953, 7.569, 1.583], [10.035, 3.602, 3.602], [2.731, 3.824, 2.845], [1.168, 1.852, 5.672], [2.859, 1.038, 0.993], [4.675, 2.078, 3.468], [2.313, 9.877, 6.343], [7.284, 1.706, 2.587], [3.13, 9.394, 9.376], [5.219, 9.987, 2.507], [2.246, 1.566, 8.064], [5.954, 5.997, 9.764], [3.542, 3.76, 10.586], [1.496, 7.588, 7.224], [5.142, 4.277, 7.734], [0.253, 3.436, 7.373], [5.445, 8.023, 0.785], [7.765, 4.74, 3.563], [7.341, 9.631, 4.622], [1.89, 4.395, 5.221], [8.843, 2.583, 0.759], [10.153, 8.852, 5.473], [6.592, 0.275, 7.352], [5.199, 7.823, 4.827], [2.794, 7.638, 3.986], [5.65, 3.921, 1.72], [10.363, 4.915, 0.822], [3.218, 6.476, 8.944], [1.766, 6.711, 0.411], [9.624, 0.551, 4.265], [4.297, 0.918, 9.337]], "Si": [[6.857, 8.801, 0.579], [9.886, 3.548, 10.605], [0.884, 1.944, 7.277]], "Zr": [[5.784, 0.443, 4.061], [9.077, 4.462, 7.343], [4.226, 10.257, 0.356], [3.197, 5.471, 4.037], [9.945, 7.676, 7.138], [3.85, 0.076, 7.58]]}}, "run_times": ["melt and quench on the learned potential PET-MAD-S 1.6 (with VASP's single points, to correct its pressure), 6 runs (99 to 102 atoms): 3,534 to 7,330 s each on 4 vCPUs (AMD EPYC, Intel Xeon).", "r²SCAN+rVV10 relaxation in VASP, 6 runs (99 to 102 atoms): 289 to 482 s each on 16 vCPUs (AMD EPYC).", "r²SCAN response to a field in VASP, 4 runs (99 to 102 atoms): 1,174 to 1,686 s each on 16 vCPUs (AMD EPYC, Intel Xeon).", "r²SCAN+rVV10 force constants in VASP, 4 runs (99 to 102 atoms): 431 to 867 s each on 16 vCPUs (AMD EPYC, Intel Xeon).", "r²SCAN+rVV10 elastic constants in VASP, 6 runs (99 to 102 atoms): 836 to 1,173 s each on 16 vCPUs (AMD EPYC, Intel Xeon).", "HSE06 levels in VASP, 4 runs (99 to 102 atoms): 216 to 299 s each on 16 vCPUs (AMD EPYC, Intel Xeon).", "r²SCAN optical spectrum in VASP, 4 runs (99 to 102 atoms): 720 to 858 s each on 16 vCPUs (AMD EPYC)."]}